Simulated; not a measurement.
{"property": "core-level binding energies and their shifts (XPS)", "surface": "bare Mo(110)", "species": "Hf(NEt2)4 (tetrakis(diethylamido)hafnium), adsorbed whole. 3 of its N are each bonded to 1 Mo of the surface; 1 of its H is bonded to 1 Mo of the surface; 1 of its C is bonded to 1 Mo of the surface.", "structure_from": "r²SCAN+rVV10 in our DFT code relaxed it, after a search with a learned potential. It's the lowest structure found in which the adsorbate stays whole, and its reactions, which may lead lower, weren't searched for. In that functional it lies at -3.12 eV from the clean slab and the free adsorbate.", "series": ["Core levels after adsorption of compounds of Hf on bare Mo(110), changing the ligands", "Core levels after adsorption of Hf(NEt2)4 on the close-packed faces of bare metals, changing the metal", "Core levels after adsorption of Hf(NEt2)4 on the metals, nitrides and oxides that meet in selective deposition, changing the surface"], "slab": "The slab was cut from the bulk crystal, with 4 atomic layers. The lowest 2 are held at the bulk's places. Its pattern was then repeated in a wider cell. Here its cell has 88 Mo, Hf, 16 C, 4 N and 40 H in all, on 1.54 nm², which makes 0.65 of the added species per nm².", "definition": "A binding energy is the energy that takes one electron out of that atom's core shell, with the other electrons relaxed and the nuclei held, as in the main line of an X-ray photoelectron spectrum (XPS). It counts from the Fermi level. For a shift from a gas, the clean face's work function is added. A shift is this line less the other, so that a positive one is a higher binding energy. Its initial-state part is the change in the depth of the shell's Kohn–Sham level without a hole, and its final-state part is the rest, which is negative where the hole is better screened. Satellites, multiplets and vibrations are left out.", "method": "Plane-wave PAW DFT in VASP 6.6.1, in r²SCAN, RPBE and PBEsol, all on that one structure, with a cutoff of 450 eV, real-space projectors, Gaussian smearing of 0.15 eV, a shifted 3×3 mesh, and the Coulomb kernel cut off across the vacuum. The PAW files are Mo_sv, Hf_sv_GW, C, N_GW and H. Each energy is the difference of two self-consistent total energies, with and without the hole (ΔSCF). The hole is spherical and has no spin, and the rest of the core is frozen. The runs have no spin. The electron goes to the Fermi level. Our own classical correction, for a charge and its mirror image with the calculated dipole, takes out the repulsion of the hole's periodic images. Charges are Bader's, from critic2, and count the hole's own. They're only a rough guide to a shift, since a hole makes its atom's basin swell, and the border between two atoms of one element moves easily. So a species' gain of Bader electrons overstates what the hole draws from the slab, most of all where its atom is bonded to the surface. A bond here is a distance within about 0.4 Å of the sum of two covalent radii.", "scale": "The calculation gives only differences, so each functional is made to match one measured line of each element, which no shift depends on: Hf 4f7/2 at 14.2 eV from the Fermi level in hafnium (as given by the X-Ray Data Booklet); N 1s at 405.52 eV in NH3 gas (as given by Jana and Herbert, 2023); C 1s at 290.84 eV in CH4 gas (as given by Wang and Chong, 2025); Mo 3d5/2 at 227.9 eV from the Fermi level in molybdenum (as given by the X-Ray Data Booklet).", "known_errors": "Our lab check was on faces of metals, clean and with atoms or small molecules. r²SCAN missed 19 measured shifts of the substrate's own top atoms by 0.07 eV on average, or 20% of their mean size (RPBE by 0.06 eV and PBEsol by 0.06 eV), and by 0.1 at most, and had the right sign in 15 of the 15 of 0.2 eV or more. It missed 34 binding energies by 0.20 eV on average, or 0.05% (RPBE by 0.26 eV and PBEsol by 0.27 eV), and by 0.7 at most. In a change of those from one species or surface to another it missed by 0.29 eV, or 23% of the changes' mean size. That met our own marks. It had no case like this one, with such a species on this sort of substrate, so these values' errors may be larger. A transition metal's own line in a compound is less sure: r²SCAN missed 6 measured shifts of Ti, Cr, Fe and Co between gases by 0.45 eV on average, or 18% (HSE06 by 0.30 eV). The scale of Hf is set in a metallic crystal, and carries over to other materials less well. On such scales r²SCAN's binding energies of gases were off from measurements by -0.1 to +0.1 eV for Sn, -1.2 to -0.3 eV for Ti, -1.1 to -0.3 eV for Cr, +0.3 to +0.4 eV for Fe and +0.2 to +0.9 eV for Co (at most 0.3%), and no other element was tested. A distance between such a line and another element's has that error too, and shifts between like compounds should be surer. On the molecules by which we chose the PAW files, r²SCAN's shifts differed on average from those of all-electron PySCF, whose whole core relaxes, by 0.04 eV for Hf (2%; 3 molecules; 0.25 eV in the final-state part alone), 0.04 eV for N (1%; 8 molecules; 0.02 eV in the final-state part alone), 0.05 eV for C (1%; 10 molecules; 0.03 eV in the final-state part alone) and 0.17 eV for Mo (3%; 4 molecules; 0.04 eV in the final-state part alone). In tests on Al, Cu or Ru, a line moved by 0.02 eV on average and 0.07 at most with the holes twice as far apart, at the same coverage (6 holes, in PBEsol); by 0.01 eV on average and 0.02 at most with a finer k-mesh (6 holes, in PBEsol); by 0.04 eV on average and 0.14 at most with a cutoff of 600 eV and exact projectors (6 holes, in r²SCAN). At the top of a tall species the holes' distance moved one by 0.11 eV. No thicker slab of a metal was tested. No shift of a surface species from a free molecule was checked against measurements, and such a one also has the error of the face's vacuum level. The lines are for this coverage, and include the field of the species in the other cells. In three PBEsol tests outside metals, a quarter of the coverage moved a line by 0.14 to 0.37 eV, or 14 to 27% of the species' change to the vacuum level. A line also depends on its structure: bonds 0.02 Å shorter moved one molecule's Hf 4f by 0.22 eV.", "substrate": {"about": "Its own lines are of a hole in a supercell of 64 atoms of the bulk crystal, at the slab's calculated lattice. The scales' crystals have lattices of their own, so even a pure metal's line can differ a little from the one that sets its scale.", "binding_energy_eV": {"Mo 3d5/2": {"r²SCAN": 227.9, "RPBE": 227.9, "PBEsol": 227.9}}, "clean_face's_work_function_eV": {"r²SCAN": 4.63, "RPBE": 4.45, "PBEsol": 4.74}, "work_function_with_the_species_in_r²SCAN_eV": 3.03}, "lines": [{"line": "Hf 4f7/2", "atom": "Hf1", "which_is": "Hf in Hf(NEt2)4, bonded to 4 N", "atoms_like_it_with_itself": 1, "bond_lengths_ang": {"N": [2.11, 2.16, 2.18, 2.21]}, "height_over_the_clean_face's_outermost_heavy_atom_ang": 2.7, "binding_energy_eV": {"r²SCAN": 15.5, "RPBE": 15.39, "PBEsol": 15.28}, "shifts": [{"from": "free Hf(NEt2)4's Hf bonded to 4 N", "eV": {"r²SCAN": 0.09, "RPBE": 0.0, "PBEsol": 0.25}, "initial-state_part_in_r²SCAN_eV": 2.45, "final-state_part_in_r²SCAN_eV": -2.36}], "in_r²SCAN": {"bader_charge_without_and_with_the_hole_e": [2.16, 1.85], "species'_gain_of_bader_electrons_with_the_hole": 1.08, "correction_for_the_hole's_images_already_included_eV": 0.0}}, {"line": "N 1s", "atom": "N2", "which_is": "N in Hf(NEt2)4, bonded to 2 C and Hf, and to Mo of the surface", "atoms_like_it_with_itself": 3, "bond_lengths_ang": {"C": [1.48, 1.48], "Hf": [2.21], "surface Mo": [2.41]}, "height_over_the_clean_face's_outermost_heavy_atom_ang": 2.5, "binding_energy_eV": {"r²SCAN": 398.64, "RPBE": 398.64, "PBEsol": 398.79}, "shifts": [{"from": "free Hf(NEt2)4's N bonded to 2 C and Hf", "eV": {"r²SCAN": 0.72, "RPBE": 0.6, "PBEsol": 0.8}, "initial-state_part_in_r²SCAN_eV": 2.79, "final-state_part_in_r²SCAN_eV": -2.07}], "in_r²SCAN": {"bader_charge_without_and_with_the_hole_e": [-1.26, -1.2], "species'_gain_of_bader_electrons_with_the_hole": 0.61, "correction_for_the_hole's_images_already_included_eV": -0.01}}, {"line": "C 1s", "atom": "C3", "which_is": "C in Hf(NEt2)4, bonded to 2 H, N and C, and to Mo of the surface", "atoms_like_it_with_itself": 1, "bond_lengths_ang": {"H": [1.12, 1.12], "N": [1.47], "C": [1.53], "surface Mo": [2.66]}, "height_over_the_clean_face's_outermost_heavy_atom_ang": 2.6, "binding_energy_eV": {"r²SCAN": 285.53, "RPBE": 285.5, "PBEsol": 285.52}, "shifts": [{"from": "free Hf(NEt2)4's C bonded to 2 H, N and C (the mean of 8 such atoms, at 290.67 eV in r²SCAN, which lie from 290.57 to 290.90)", "eV": {"r²SCAN": -0.51, "RPBE": -0.63, "PBEsol": -0.43}, "initial-state_part_in_r²SCAN_eV": 2.04, "final-state_part_in_r²SCAN_eV": -2.55}], "in_r²SCAN": {"bader_charge_without_and_with_the_hole_e": [0.25, -0.77], "species'_gain_of_bader_electrons_with_the_hole": 0.6, "correction_for_the_hole's_images_already_included_eV": -0.01}}, {"line": "N 1s", "atom": "N4", "which_is": "N in Hf(NEt2)4, bonded to 2 C and Hf", "atoms_like_it_with_itself": 1, "bond_lengths_ang": {"C": [1.46, 1.46], "Hf": [2.11]}, "height_over_the_clean_face's_outermost_heavy_atom_ang": 4.8, "doubt": "With a hole in every cell the work function is under 2 eV, so the species probably draws too many electrons. In one such test, putting the holes twice as far apart cut those by 30%, and the line by 0.11 eV. The hole draws much of an electron from the slab, although it lies over 4 Å above the surface. That state may be weak in a spectrum, whose main line would then lie higher.", "binding_energy_eV": {"r²SCAN": 397.98, "RPBE": 397.99, "PBEsol": 398.13}, "shifts": [{"from": "free Hf(NEt2)4's N bonded to 2 C and Hf", "eV": {"r²SCAN": 0.07, "RPBE": -0.05, "PBEsol": 0.14}, "initial-state_part_in_r²SCAN_eV": 1.61, "final-state_part_in_r²SCAN_eV": -1.54}], "in_r²SCAN": {"bader_charge_without_and_with_the_hole_e": [-1.27, -1.19], "species'_gain_of_bader_electrons_with_the_hole": 0.69, "correction_for_the_hole's_images_already_included_eV": -0.1}}, {"line": "C 1s", "atom": "C5", "which_is": "C in Hf(NEt2)4, bonded to 2 H, N and C", "atoms_like_it_with_itself": 2, "bond_lengths_ang": {"H": [1.08, 1.1], "N": [1.46], "C": [1.53]}, "height_over_the_clean_face's_outermost_heavy_atom_ang": 5.7, "doubt": "With a hole in every cell the work function is under 2 eV, so the species probably draws too many electrons. In one such test, putting the holes twice as far apart cut those by 30%, and the line by 0.11 eV. The hole draws much of an electron from the slab, although it lies over 4 Å above the surface. That state may be weak in a spectrum, whose main line would then lie higher.", "binding_energy_eV": {"r²SCAN": 286.17, "RPBE": 286.17, "PBEsol": 286.13}, "shifts": [{"from": "free Hf(NEt2)4's C bonded to 2 H, N and C (the mean of 8 such atoms, at 290.67 eV in r²SCAN, which lie from 290.57 to 290.90)", "eV": {"r²SCAN": 0.13, "RPBE": 0.03, "PBEsol": 0.19}, "initial-state_part_in_r²SCAN_eV": 1.4, "final-state_part_in_r²SCAN_eV": -1.27}], "in_r²SCAN": {"bader_charge_without_and_with_the_hole_e": [0.38, -0.71], "species'_gain_of_bader_electrons_with_the_hole": 0.63, "range_of_the_like_atoms'_initial-state_shifts_from_this_one_eV": [0.0, 0.1], "correction_for_the_hole's_images_already_included_eV": -0.17}}, {"line": "C 1s", "atom": "C6", "which_is": "C in Hf(NEt2)4, bonded to 2 H, N and C", "atoms_like_it_with_itself": 5, "bond_lengths_ang": {"H": [1.1, 1.13], "N": [1.47], "C": [1.52]}, "height_over_the_clean_face's_outermost_heavy_atom_ang": 2.7, "binding_energy_eV": {"r²SCAN": 285.67, "RPBE": 285.63, "PBEsol": 285.63}, "shifts": [{"from": "free Hf(NEt2)4's C bonded to 2 H, N and C (the mean of 8 such atoms, at 290.67 eV in r²SCAN, which lie from 290.57 to 290.90)", "eV": {"r²SCAN": -0.37, "RPBE": -0.51, "PBEsol": -0.31}, "initial-state_part_in_r²SCAN_eV": 2.09, "final-state_part_in_r²SCAN_eV": -2.46}], "in_r²SCAN": {"bader_charge_without_and_with_the_hole_e": [0.28, -0.77], "species'_gain_of_bader_electrons_with_the_hole": 0.59, "range_of_the_like_atoms'_initial-state_shifts_from_this_one_eV": [-0.1, 0.33], "correction_for_the_hole's_images_already_included_eV": -0.01}}, {"line": "C 1s", "atom": "C7", "which_is": "C in Hf(NEt2)4, bonded to 3 H and C", "atoms_like_it_with_itself": 8, "bond_lengths_ang": {"H": [1.09, 1.09, 1.1], "C": [1.51]}, "height_over_the_clean_face's_outermost_heavy_atom_ang": 3.3, "binding_energy_eV": {"r²SCAN": 285.01, "RPBE": 284.97, "PBEsol": 284.9}, "shifts": [{"from": "free Hf(NEt2)4's C bonded to 3 H and C", "eV": {"r²SCAN": -0.34, "RPBE": -0.51, "PBEsol": -0.33}, "initial-state_part_in_r²SCAN_eV": 1.87, "final-state_part_in_r²SCAN_eV": -2.21}], "in_r²SCAN": {"bader_charge_without_and_with_the_hole_e": [-0.04, -1.14], "species'_gain_of_bader_electrons_with_the_hole": 0.56, "range_of_the_like_atoms'_initial-state_shifts_from_this_one_eV": [-0.24, 0.16], "correction_for_the_hole's_images_already_included_eV": -0.02}}, {"line": "Mo 3d5/2", "atom": "Mo8", "which_is": "surface Mo bonded to 10 Mo, and to N of the species", "atoms_like_it_with_itself": 3, "bond_lengths_ang": {"Mo": "2.70 to 3.18", "species N": [2.41]}, "height_over_the_clean_face's_outermost_heavy_atom_ang": 0.2, "binding_energy_eV": {"r²SCAN": 227.78, "RPBE": 227.77, "PBEsol": 227.78}, "shifts": [{"from": "the substrate's own line", "eV": {"r²SCAN": -0.11, "RPBE": -0.13, "PBEsol": -0.12}, "initial-state_part_in_r²SCAN_eV": 0.01, "final-state_part_in_r²SCAN_eV": -0.12}], "in_r²SCAN": {"bader_charge_without_and_with_the_hole_e": [0.11, -0.34], "correction_for_the_hole's_images_already_included_eV": 0.0}}, {"line": "Mo 3d5/2", "atom": "Mo9", "which_is": "surface Mo bonded to H and 10 Mo", "atoms_like_it_with_itself": 1, "bond_lengths_ang": {"H": [2.15], "Mo": "2.64 to 3.19"}, "height_over_the_clean_face's_outermost_heavy_atom_ang": 0.0, "binding_energy_eV": {"r²SCAN": 227.64, "RPBE": 227.63, "PBEsol": 227.65}, "shifts": [{"from": "the substrate's own line", "eV": {"r²SCAN": -0.26, "RPBE": -0.26, "PBEsol": -0.25}, "initial-state_part_in_r²SCAN_eV": -0.12, "final-state_part_in_r²SCAN_eV": -0.14}], "in_r²SCAN": {"bader_charge_without_and_with_the_hole_e": [0.03, -0.41], "correction_for_the_hole's_images_already_included_eV": 0.0}}, {"line": "Mo 3d5/2", "atom": "Mo10", "which_is": "surface Mo bonded to 10 Mo, and to C of the species", "atoms_like_it_with_itself": 1, "bond_lengths_ang": {"Mo": "2.66 to 3.16", "species C": [2.66]}, "height_over_the_clean_face's_outermost_heavy_atom_ang": 0.0, "binding_energy_eV": {"r²SCAN": 227.64, "RPBE": 227.64, "PBEsol": 227.65}, "shifts": [{"from": "the substrate's own line", "eV": {"r²SCAN": -0.25, "RPBE": -0.26, "PBEsol": -0.25}, "initial-state_part_in_r²SCAN_eV": -0.1, "final-state_part_in_r²SCAN_eV": -0.15}], "in_r²SCAN": {"bader_charge_without_and_with_the_hole_e": [0.05, -0.39], "correction_for_the_hole's_images_already_included_eV": 0.0}}], "agreement_of_the_functionals": {"shifts_whose_sign_they_agree_on": 7, "shifts_whose_sign_they_disagree_on": 0, "other_shifts_within_0.1_eV_of_zero_in_one_or_more": 3, "their_mean_span": "0.14 eV, or 49% of the shifts' mean size"}, "clean_face's_top_atoms'_binding_energies_in_r²SCAN_eV": ["Mo bonded to 10 Mo, 0.0 Å deep: 227.71", "Mo bonded to 14 Mo, 2.1 Å deep: 228.03"], "structure": {"about": "In Å, with z along the outward normal. The atoms with lines are numbered, and the rest of the species and the slab's nearest atoms follow.", "cell_ang": [[12.963, 0.0, 0.0], [-6.1, 11.862, 0.0], [0.0, 0.0, 25.0]], "atoms": ["Hf1 0.00 0.00 0.00", "N2 2.02 -0.88 -0.20", "C3 -0.27 3.34 -0.18", "N4 -0.06 0.16 2.11", "C5 -0.50 1.28 2.93", "C6 -2.97 -1.42 -0.08", "C7 2.78 1.38 0.60", "Mo8 1.58 -0.70 -2.57", "Mo9 -1.47 -3.99 -2.72", "Mo10 -0.28 4.18 -2.70", "C -1.55 0.95 3.99", "C 0.49 -0.91 2.93", "C 1.65 -0.51 3.84", "H -2.45 0.52 3.54", "H -1.19 0.26 4.74", "H -1.84 1.87 4.51", "H -0.91 2.04 2.27", "H 0.36 1.75 3.43", "H -0.29 -1.37 3.56", "H 0.84 -1.70 2.28", "H 2.44 -0.02 3.26", "H 1.34 0.17 4.63", "H 2.08 -1.39 4.31", "C -1.48 -4.02 0.20", "C -0.99 -2.63 0.53", "N -1.52 -1.53 -0.30", "C -3.50 -1.50 1.35", "H -1.20 -4.72 0.99", "H -0.96 -4.45 -0.69", "H -2.56 -4.08 0.08", "H -1.20 -2.42 1.58", "H 0.10 -2.63 0.42", "H -3.48 -2.27 -0.62", "H -3.33 -0.49 -0.54", "H -2.93 -0.83 2.00", "H -3.45 -2.50 1.76", "H -4.54 -1.18 1.35", "C -2.92 3.02 0.85", "C -2.21 1.83 0.22", "N -0.81 1.98 -0.27", "C 0.24 3.94 1.13", "H -2.47 3.34 1.79", "H -2.96 3.87 0.17", "H -3.95 2.72 1.04", "H -2.86 1.53 -0.63", "H -2.26 0.98 0.92", "H -1.01 4.07 -0.59", "H 0.63 3.35 -0.84", "H -0.55 4.14 1.86", "H 0.99 3.30 1.60", "H 0.71 4.89 0.88", "C 3.14 -0.05 0.29", "C 2.46 -2.29 -0.09", "C 2.68 -2.95 1.28", "H 2.36 1.90 -0.27", "H 3.68 1.95 0.87", "H 2.07 1.44 1.43", "H 3.98 -0.08 -0.43", "H 3.55 -0.50 1.20", "H 3.45 -2.36 -0.61", "H 1.75 -2.94 -0.63", "H 3.30 -3.83 1.10", "H 1.76 -3.29 1.74", "H 3.21 -2.30 1.98", "Mo -3.79 -1.80 -2.70", "Mo 1.22 -3.44 -2.76", "Mo 3.90 -2.84 -2.76", "Mo -3.40 0.94 -2.77", "Mo -1.06 -1.25 -2.56", "Mo 4.29 -0.14 -2.74", "Mo -0.74 1.45 -2.61", "Mo 1.98 1.98 -2.76", "Mo -0.32 -5.01 -4.87", "Mo 0.81 3.06 -4.86", "Mo -2.59 -2.84 -4.85", "Mo -1.46 5.24 -4.87", "Mo -1.85 -6.66 -2.74", "Mo 0.07 6.86 -2.73", "Mo 2.38 4.70 -2.75", "Mo -4.15 -4.50 -2.75", "Mo 0.42 0.36 -4.86", "Mo 2.73 -1.77 -4.87", "Mo -3.02 3.65 -2.79", "Mo -2.99 -5.55 -4.89", "Mo 1.20 5.77 -4.88", "Mo 0.07 -2.30 -4.85", "Mo 0.83 -6.10 -2.74", "Mo -1.84 2.54 -4.87"]}, "run_times": ["the ground state of a slab in VASP, in PBEsol and then RPBE and then r²SCAN (149 atoms): 11,643 s on 16 vCPUs (AMD EPYC).", "a core hole of a slab in VASP, in PBEsol and then RPBE and then r²SCAN, 10 runs (149 atoms): 6,221 to 15,041 s each on 16 vCPUs (AMD EPYC, Intel Xeon)."]}